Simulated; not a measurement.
{"material": "rutile TiO₂ with 1 Sb for Ti and 1 N for O in 16 formula units, in the lowest arrangement found, stress-free", "wanted": "its permittivity, soft modes and gap, as a capacitor's dielectric", "series": ["rutile TiO₂ with 1 M for Ti and 1 N for O in 16 formula units, in the lowest arrangement found, stress-free: M changes", "rutile TiO₂ with n times 1 Sb for Ti and 1 N for O, in the lowest arrangement found, stress-free: the share changes"], "method": "Plane-wave PAW DFT in VASP 6.6.1 (a patched build, r10), at 0 K and without spin, in a neutral periodic cell, Ti₁₅SbO₃₁N. It has a cutoff of 600 eV, mostly the GW potentials, a correction for Pulay stress, and 8 k-points, moved a quarter of a step off Γ. The learned potential PET-MAD relaxed all 8 distinct arrangements of the added and missing atoms. It then searched for distortions from 178 shaken starts, and PBEsol relaxed its lowest 4 minima and went on from the lowest. The arrangements had two searches, of which the second and longer favoured symmetric ones, and replaced the first only if PBEsol put it 3 meV per formula unit lower. Each functional relaxed the atoms and the lattice itself, and went on downhill wherever a vibration at Γ was unstable, alone or with a strain, whose stiffness was taken from the learned potential. So only distortions with this cell's period were tried. Force constants are by central differences: along all 141 directions in PBEsol, and along the soft and polar ones (18 in r²SCAN+rVV10 and 17 in the LDA) in the others, with PBEsol's between the rest. Optical permittivities and Born charges are by perturbation theory, which VASP doesn't have for meta-GGAs. So each permittivity that is labelled r²SCAN+rVV10 has that functional's structure and forces, but PBEsol's optical part and Born charges on that structure. For fields of 1 MV/cm, the atoms are relaxed at fixed strain under the field's forces on their zero-field Born charges, with the symmetry that the field leaves. Gaps are on a finer mesh through Γ. A hybrid's is for the r²SCAN+rVV10 structure, as PBEsol's gap there plus the hybrid's change from it on a coarse mesh. The dielectric-dependent hybrid is PBE0 with its share of exact exchange set to 1 over PBEsol's mean optical permittivity there.", "definitions": "Permittivities are relative and at fixed strain, for one domain with classical ions at 0 K, and have no part from moving walls, hopping defects or carriers. a, b and c are the conventional axes of the ideal rutile structure, as this cell deforms them. Where it shears them, values along a, b and c are along the three perpendicular directions that lie nearest to them. A mean is a third of the trace. A numerical range is for every force constant being 0.1 eV/Å² stiffer or softer, and a permittivity is given as over a value where a direction that carries a dipole is too flat to resolve. The permittivity between two fields is the change in electric displacement over the change in field, each applied to the relaxed cell. An axis's soft mode is the lowest transverse vibration that gives at least a tenth of the ions' permittivity along it, or else the one that gives most. Where several give about a tenth, a slight change in the forces can change which that is. A negative frequency is an imaginary one. A polar distortion is one that allows a polarisation which the ions on their ideal sites wouldn't, and may be only a dopant's off-centring. Shifts are from the nearest ideal sites, less the anions' mean shift. Their polarisation has no part from the electrons, and includes that of the atoms that move around a dopant or vacancy, which isn't ferroelectricity. Space groups hold within 0.012 Å, and coordinations are Hoppe's effective ones. A cell's framework is the bonds of the cations on Ti's sites, up to 1.3 times each one's mean length. The cell counts as its phase while it keeps most of the ideal framework's bonds, gains few others, and keeps roughly its shape, so it may be tilted, distorted, or rebuilt around a dopant.", "known_errors": ["Against measurements, where the first method is judged by marks that were set beforehand. In these checks alone, a cell with any polar distortion counts as having a 1/ε of 0, since none of the measured crystals is ferroelectric.", "1/ε of rutile, anatase, SnO₂ and GeO₂ at room temperature, in r²SCAN+rVV10, PBEsol and the LDA: 7 values are off by a mean 27%, 31% and 21%, or with signs −23%, −31% and −19% (mark 20%). That misses.", "1/ε of rutile, titanates and BaZrO₃ under 50 K, in r²SCAN+rVV10, PBEsol and the LDA: 6 values are off by a mean 32%, 49% and 31%, or with signs −27%, −49% and −2.7% (mark 20%). That misses.", "1/ε between undoped oxides or their axes, in r²SCAN+rVV10, PBEsol and the LDA: 20 changes are off by 23%, 24% and 26% of their mean size (mark 50%); the sign is right in 20, 20 and 20 of 20 (mark 80%). That passes. Scored again afterwards, with each polar cell's own permittivity: 20 changes are off by 24%, 26% and 26% of their mean size; the sign is right in 20, 19 and 20 of 20.", "1/ε with doping or alloying, in rutile, perovskites and MgO, where Al in rutile has only a sign, in r²SCAN+rVV10, PBEsol and the LDA: 7 changes are off by 132%, 122% and 136% of their mean size (mark 50%); the sign is right in 8, 5 and 7 of 10 (mark 80%). That misses. Scored again afterwards, with each polar cell's own permittivity: 7 changes are off by 62%, 72% and 63% of their mean size; the sign is right in 8, 6 and 7 of 10.", "SrTiO₃'s permittivity between ±1 MV/cm at room temperature, from a fit that is probably extrapolated, and which of two directions in rutile a field lowers more, in r²SCAN+rVV10, PBEsol and the LDA: 1 value is off by 39%, 54% and 17%, or with signs 39%, 54% and 17% (mark 30%); the sign is right in 1, 1 and 1 of 1 (mark 100%). That misses.", "Undoped oxides' soft modes at room temperature, in r²SCAN+rVV10, PBEsol and the LDA: 11 values are off by a mean 17%, 27% and 15%, or with signs −14%, −27% and −9% (mark 15%). That misses.", "Undoped oxides' lattice constants at room temperature, in r²SCAN+rVV10, PBEsol and the LDA: 12 values are off by a mean 0.2%, 0.3% and 1.2%, or with signs −0.2%, −0.3% and −1.2% (mark 0.5%). That passes.", "Undoped oxides' optical permittivity, which for the first method is PBEsol's on its structure, in r²SCAN+rVV10, PBEsol and the LDA: 7 values are off by a mean 15%, 16% and 15%, or with signs 15%, 16% and 15% (mark 10%). That misses.", "Undoped oxides' gaps, mostly optical ones, in HSE06, the dielectric-dependent hybrid, r²SCAN+rVV10, PBEsol and the LDA: 18 values are off by a mean 8%, 6%, 29%, 42% and 40%, or with signs −2.6%, 3.0%, −29%, −42% and −40% (mark 10%); 11 changes are off by 38%, 20%, 38%, 48% and 43% of their mean size (mark 50%); the sign is right in 10, 11, 10, 9 and 10 of 11 (mark 80%). That passes.", "Undoped rutile TiO₂ is much too soft here. Its permittivity in r²SCAN+rVV10 is about 270 along a and 440 along c, against a measured 90 and 167 at room temperature, and 115 and 251 at 4 K (Samara and Peercy). So it probably turns polar too readily with strain or dopants. In PBEsol even the stress-free crystal distorts, by its vibration at (½, ½, ¼), which the real one doesn't.", "A ferroelectric cell's permittivity is that of one frozen domain. So a dopant or strain that makes it more polar can lower it here, and yet raise it at room temperature, by bringing the Curie point nearer. No such permittivity has a check against measurements.", "A finer k-mesh moved a soft mode's force constant by up to 0.1 eV/Å² in rutile, anatase and SrTiO₃, which is about 3% of a permittivity of 100, and 30% of one of 1,000. Equivalent axes can differ by as much. Four cases were repeated whole on finer meshes, which moved their gaps by under 1%.", "In the first 63 repeats in Quantum ESPRESSO, with other potentials, PBEsol's 1/ε differed by a median 3%. Soft crystals differed more: KTaO₃'s permittivity was about 330 here and 2,500 there, and BaO's 109 and 75.", "A doped cell is one arrangement, and not an average over them. So the arrangement, and the cell's shape, can decide the sign of a change, and of a trend with the share.", "The learned potential slightly favours polar forms. Of the first 135 cells that were searched again from another seed, two ended lower, by 1 and 4 meV per formula unit. "], "doubts": ["Some of these results are doubtful; see the notes after them."], "static_permittivity_along_a_b_c": {"r²SCAN+rVV10": [205, 205, 980], "PBEsol": [228, 228, 414], "LDA": [156, 156, 435]}, "mean_static_permittivity": {"r²SCAN+rVV10": 462, "PBEsol": 290, "LDA": 249}, "principal_static_permittivities": {"r²SCAN+rVV10": [195, 216, 980], "PBEsol": [211, 235, 424], "LDA": [145, 166, 435]}, "optical_permittivity_along_a_b_c": {"PBEsol on the r²SCAN+rVV10 structure": [7.16, 7.16, 8.67], "PBEsol": [7.09, 7.09, 8.53], "LDA": [7.21, 7.21, 8.7]}, "along c (the most polarisable axis in PBEsol)": {"static_permittivity's_numerical_range": {"r²SCAN+rVV10": [690, 1870], "PBEsol": [364, 484], "LDA": [379, 520]}, "permittivity_between_fields_of_±1_MV_per_cm": {"r²SCAN+rVV10": 259, "PBEsol": 325, "LDA": 236}, "polarisation_gained_in_each_field_uC_per_cm2": {"r²SCAN+rVV10": [22.87, 22.87], "PBEsol": [17.35, 39.98], "LDA": [20.79, 20.79]}, "energy_stored_in_each_field_J_per_cm3": {"r²SCAN+rVV10": [8.31, 8.31], "PBEsol": [7.41, 7.56], "LDA": [8.42, 8.42]}}, "soft_mode_along_a_b_c_per_cm": {"r²SCAN+rVV10": [60, 60, 35], "PBEsol": [59, 59, 58], "LDA": [70, 70, 57]}, "its_share_of_the_ions'_permittivity": {"r²SCAN+rVV10": [0.14, 0.14, 0.77], "PBEsol": [0.14, 0.14, 0.4], "LDA": [0.1, 0.1, 0.6]}, "the_cell's_lowest_and_highest_optical_vibration_per_cm": {"PBEsol": [58, 862]}, "gap_eV": {"r²SCAN+rVV10": 1.96, "PBEsol": 1.65, "LDA": 1.59, "HSE06": 3.03, "dielectric-dependent hybrid": 2.73}, "dielectric-dependent_hybrid's_share_of_exact_exchange": 0.13, "space_group": {"r²SCAN+rVV10": "Fmm2, whose arrangement is itself polar", "PBEsol": "Cm, with a polar distortion", "LDA": "Fmm2, whose arrangement is itself polar"}, "a_b_c_A": {"r²SCAN+rVV10": [4.595, 4.595, 2.968], "PBEsol": [4.604, 4.604, 2.96], "LDA": [4.563, 4.563, 2.938]}, "angles_deg": {"r²SCAN+rVV10": [90.0, 90.0, 90.2], "PBEsol": [90.0, 90.0, 90.2], "LDA": [90.0, 90.0, 90.2]}, "volume_per_formula_unit_A3": {"r²SCAN+rVV10": 31.34, "PBEsol": 31.38, "LDA": 30.59}, "mean_polar_shift_of_Ti_along_a_b_c_A": {"r²SCAN+rVV10": [-0.014, -0.014, 0.0], "PBEsol": [-0.008, -0.008, 0.031], "LDA": [-0.009, -0.009, 0.0]}, "polarisation_of_the_ions'_shifts_by_formal_charges_uC_per_cm2": {"r²SCAN+rVV10": 3.9, "PBEsol": 6.4, "LDA": 2.5}, "what_explains_them_in_r²SCAN+rVV10": {"by_element": {"Ti": {"mean_bond_A": 1.957, "shortest_bond_A": 1.887, "coordination": 5.9, "largest_shift_A": 0.11, "mean_PBEsol_born_charge_along_a_b_c_e": [6.08, 6.08, 7.52]}, "Sb": {"mean_bond_A": 1.988, "shortest_bond_A": 1.973, "coordination": 6.0, "largest_shift_A": 0.0, "mean_PBEsol_born_charge_along_a_b_c_e": [5.87, 5.87, 5.91]}, "O": {"largest_shift_A": 0.05, "mean_PBEsol_born_charge_along_a_b_c_e": [-3.05, -3.05, -3.68]}, "N": {"largest_shift_A": 0.01, "mean_PBEsol_born_charge_along_a_b_c_e": [-2.72, -2.72, -4.55]}}, "framework's_bonds": {"ideal": 96, "lost": 0, "new": 0}, "valence_edge": {"over_the_mean_potential_at_the_oxygen_cores_eV": 123.0, "elements'_shares": {"O": 0.65, "N": 0.24, "Ti": 0.1}}, "conduction_edge": {"over_the_mean_potential_at_the_oxygen_cores_eV": 124.96, "elements'_shares": {"Ti": 0.9, "O": 0.05}}}, "changes": {"from": "rutile TiO₂, stress-free", "1000 over the mean static permittivity": {"r²SCAN+rVV10": -0.9, "PBEsol": 1.3, "LDA": -0.1, "methods_agree_on_the_sign": "no"}, "the permittivity between fields of ±1 MV/cm along the most polarisable axis": {"r²SCAN+rVV10": -45.0, "PBEsol": -90.0, "LDA": -36.0, "methods_agree_on_the_sign": "yes"}, "the gap, in eV": {"r²SCAN+rVV10": -0.25, "PBEsol": -0.22, "LDA": -0.25, "HSE06": -0.37, "dielectric-dependent hybrid": -0.27, "methods_agree_on_the_sign": "yes"}}, "r²SCAN+rVV10_structure": {"cell_A": [[4.587, 4.587, 5.937], [4.587, 4.587, -5.937], [-4.603, 4.603, -5.937]], "fractional_positions": {"Ti": "0.1189 0.3768 0.0000; 0.0024 0.0024 0.0000; 0.3768 0.1189 0.0000; 0.1260 0.8734 0.5031; 0.9993 0.5000 0.4993; 0.3764 0.6229 0.5031; 0.2497 0.2497 0.5000; 0.6229 0.3764 0.4969; 0.5000 0.9993 0.5007; 0.8734 0.1260 0.4969; 0.2384 0.7541 0.0000; 0.6274 0.8688 0.0000; 0.8688 0.6274 0.0000; 0.7541 0.2384 0.0000; 0.7497 0.7497 0.5000", "Sb": "0.5004 0.5004 0.0000", "O": "0.0977 0.0977 0.5000; 0.2219 0.2771 0.6956; 0.4733 0.0322 0.6930; 0.0322 0.4733 0.3070; 0.1030 0.5960 0.0000; 0.2771 0.2219 0.3044; 0.1524 0.1524 0.0000; 0.3484 0.3484 0.0000; 0.5960 0.1030 0.0000; 0.0269 0.9733 0.8050; 0.2715 0.7256 0.8013; 0.1541 0.6529 0.5011; 0.3494 0.8463 0.5031; 0.5269 0.4702 0.8013; 0.2219 0.7783 0.1950; 0.4035 0.4035 0.5000; 0.5977 0.5977 0.5000; 0.7783 0.2219 0.8050; 0.4702 0.5269 0.1987; 0.6529 0.1541 0.4989; 0.8463 0.3494 0.4969; 0.7256 0.2715 0.1987; 0.9733 0.0269 0.1950; 0.7251 0.7804 0.6930; 0.9727 0.5263 0.6956; 0.5263 0.9727 0.3044; 0.4016 0.9022 0.0000; 0.7804 0.7251 0.3070; 0.8494 0.8494 0.0000; 0.9022 0.4016 0.0000; 0.9035 0.9035 0.5000", "N": "0.6536 0.6536 0.0000"}}, "notes_on_the_results": {"doubts": ["In r²SCAN+rVV10 a vibration that carries a dipole is so soft that the static permittivity along c (the most polarisable axis in PBEsol) is uncertain by more than 20%.", "The cell has a polar distortion in PBEsol but not in r²SCAN+rVV10 and the LDA, so their static permittivities may lie on opposite sides of a polar instability.", "In PBEsol a field of 1 MV/cm seems to switch the cell to another polarisation or form, which may even lie slightly lower, so the permittivity between the fields includes that jump, and may not be reversible.", "In r²SCAN+rVV10, PBEsol and the LDA the cell is polar, so its permittivity may be a frozen ferroelectric's, and far from that at room temperature."]}, "run_times": ["a search with the learned potential PET-MAD, 3 runs (48 atoms): 156 to 236 s each on 16 vCPUs (AMD EPYC).", "a search with the learned potential PET-MAD, 3 runs (48 atoms): 143 to 511 s each on 32 vCPUs (AMD EPYC, Intel Xeon).", "PBEsol relaxation in VASP, 18 runs (48 atoms): 150 to 1,320 s each on 32 vCPUs (AMD EPYC, Intel Xeon).", "PBEsol forces on displaced atoms in VASP, 21 runs (48 atoms): 1,288 to 4,342 s each on 32 vCPUs (AMD EPYC, Intel Xeon).", "r²SCAN+rVV10 relaxation in VASP, 5 runs (48 atoms): 784 to 2,593 s each on 32 vCPUs (AMD EPYC, Intel Xeon).", "PBEsol permittivity and Born charges by perturbation theory in VASP, 3 runs (48 atoms): 5,092 to 6,129 s each on 32 vCPUs (AMD EPYC, Intel Xeon).", "r²SCAN+rVV10 forces on displaced atoms in VASP, 11 runs (48 atoms): 926 to 2,070 s each on 32 vCPUs (AMD EPYC, Intel Xeon).", "r²SCAN+rVV10 relaxation under constant forces in VASP, 3 runs (48 atoms): 1,927 to 3,161 s each on 32 vCPUs (AMD EPYC).", "r²SCAN+rVV10 levels on a fine mesh in VASP (48 atoms): 1,196 s on 32 vCPUs (AMD EPYC).", "PBEsol relaxation under constant forces in VASP, 3 runs (48 atoms): 887 to 1,259 s each on 32 vCPUs (AMD EPYC, Intel Xeon).", "PBEsol levels on a fine mesh in VASP, 4 runs (48 atoms): 816 to 1,074 s each on 32 vCPUs (AMD EPYC, Intel Xeon).", "LDA relaxation in VASP, 3 runs (48 atoms): 230 to 1,114 s each on 32 vCPUs (AMD EPYC).", "LDA forces on displaced atoms in VASP, 4 runs (48 atoms): 407 to 1,909 s each on 32 vCPUs (AMD EPYC).", "LDA permittivity and Born charges by perturbation theory in VASP (48 atoms): 2,684 s on 32 vCPUs (AMD EPYC).", "LDA relaxation under constant forces in VASP (48 atoms): 1,102 s on 32 vCPUs (AMD EPYC).", "LDA levels on a fine mesh in VASP (48 atoms): 1,151 s on 32 vCPUs (AMD EPYC).", "HSE06 single point in VASP, 3 runs (48 atoms): 1,743 to 1,902 s each on 32 vCPUs (AMD EPYC).", "dielectric-dependent hybrid single point in VASP (48 atoms): 1,747 s on 32 vCPUs (Intel Xeon)."]}